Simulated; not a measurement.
{"formula": "FrGdMo2O8", "space_group": "P2/c", "property": "orbital make-up of the electronic states", "method": {"name": "r²SCAN+U (U = 2.7 eV on Mo), with Löwdin's projections of the states", "program": "our DFT code", "known_error": "In our tests on eleven compounds of Cr to Ni, VASP's U, which acts on other orbitals than our DFT code's, gave the d states 1 to 9 points more of the valence edge, in one made the lowest empty state another band's, and moved the d states' centre up by up to 0.4 eV and the anion's p down by up to 0.6 in the five where those were compared, while another choice of orbitals often changes a share by 10 to 60% of itself."}, "notes": ["Our DFT code projects the states on free atoms' orbitals, made orthogonal by Löwdin's method, and our own script averages over energy, so counts and shares are approximate.", "A shell's centre is the mean energy of the middle 80% of its filled states, over all its element's atoms, and its marks are the means around their 10% and 90% points. Its count includes its share of the bonds, so a formally empty shell has one too.", "What a shell has below the lowest energy that is counted, as in the 2s bands of N, O and F, is left out, so its count can be short.", "r²SCAN puts Gd's filled 4f states about 3 eV too high, and its empty ones too low.", "Energies are from the valence-band top, and states are counted down to −12 eV. A shell may have gaps between its marks, so its centre is a mean and needn't be a level. Weight in a distant band can pull a mark far out, and the centre too.", "The U lowers the filled states of the shell that it acts on and raises the empty ones, so these figures depend on its size.", "The shares of the highest filled and the lowest empty state are means over any states that are degenerate with them. Those within 0.3 eV can differ, since a flatter band nearby can outweigh that state.", "The rest of the states lies in shells that aren't named, such as most elements' outer s, or in no orbital, as between the atoms. Most metals' empty p shells aren't projected on, so their neighbours' counts and shares take in part of that weight.", "The d shell of Gd is wide enough to take in part of the neighbours' states, so its weight in the filled states can be too high.", "These states are calculated without spin–orbit coupling, which would split Gd 4f.", "The remaining notes are on the crystal's structure and ground state.", "Nearly all the compounds of Fr from which the hull is built are copies of like elements' compounds, so a missing competing phase is likelier than usual.", "In our tests on oxides, the gap in r²SCAN with a U missed measured ones by 0.5 eV on average, and was about as often too wide as too narrow.", "r²SCAN+U can choose the wrong magnetic order, or give one to a crystal that really has none."], "caution": "The crystal's structure or ground state is in some doubt; see the notes after the results.", "structure": {"cell": {"a": 9.801, "b": 5.079, "c": 8.128, "beta": 92.39}, "sites": [["Fr", "2e", 0, 0.0503, 0.25], ["Gd", "2f", 0.5, 0.9989, 0.25], ["Mo", "4g", 0.3072, 0.4779, 0.4901], ["O", "4g", 0.145, 0.3912, 0.9799], ["O", "4g", 0.3174, 0.2622, 0.3186], ["O", "4g", 0.3173, 0.2662, 0.6643], ["O", "4g", 0.4323, 0.2528, 0.9967]], "relaxed_in": "r²SCAN+U (U = 2.7 eV on Mo)", "starting_structure": "a guess, made by putting other elements into another crystal's structure, with its cell estimated from like compounds, by learned potentials and a fit to DFT's volumes"}, "values": {"filled_shells": {"Gd 5d": {"electrons_per_atom": 1.1, "centre_eV": -2.85, "lower_mark_eV": -4.3, "upper_mark_eV": -0.9}, "Gd 4f": {"electrons_per_atom": 7.1, "centre_eV": -2.12, "lower_mark_eV": -2.6, "upper_mark_eV": -1.5}, "Mo 4d": {"electrons_per_atom": 3.4, "centre_eV": -3.64, "lower_mark_eV": -4.5, "upper_mark_eV": -2.5}, "O 2p": {"electrons_per_atom": 4.8, "centre_eV": -1.97, "lower_mark_eV": -4.1, "upper_mark_eV": -0.5}}, "shares_within_0.3_eV_of_the_valence_band_top_percent": {"O 2p": 96, "Gd 4f": 1, "Gd 5d": 1, "Mo 4d": 1, "the rest": 2}, "shares_within_0.3_eV_of_the_conduction_band_bottom_percent": {"Mo 4d": 55, "O 2p": 29, "Gd 5d": 6, "Gd 4f": 4, "the rest": 7}, "shares_of_the_highest_filled_state_percent": {"O 2p": 97, "Gd 4f": 1, "the rest": 2}, "shares_of_the_lowest_empty_state_percent": {"Mo 4d": 56, "O 2p": 24, "Gd 5d": 13, "Gd 4f": 1, "the rest": 5}}, "ground_state": {"method": "r²SCAN+U", "program": "our DFT code", "energy_above_hull_meV_per_atom": 0, "magnetic_order": "antiferromagnetic", "kind_of_order_is_decided_in_this_method": false}, "notes_on_the_results": {"notes": ["The remaining notes are on the crystal's structure and ground state.", "The magnetic order is undecided, since the lowest states are too close to rank with confidence."]}, "run_times": {"this_property": ["Our DFT code, r²SCAN+U single point with density of states (24 atoms, 45 k-points, 462-point k-mesh for the density of states, spin-polarised): 3.3 min on 16 vCPUs (AMD EPYC)."]}}